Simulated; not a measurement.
{"formula": "ThMo2Si2C", "space_group": "P4/mmm", "property": "electric field gradients and quadrupole couplings", "method": {"name": "r²SCAN", "program": "dft", "known_error": "In our tests on 74 crystals, 83 quadrupole couplings of various elements lay typically 10% from the measured ones, and within 25% four times in five, though small ones can be far off."}, "notes": ["The gradients are for atoms at rest. Vzz is the tensor's principal value of largest size. A coupling is the size of eQVzz/h, for the isotope's tabulated quadrupole moment Q (Stone, IAEA, INDC(NDS)-0833, 2021).", "Spin–orbit coupling is left out, which can move the gradients at and beside Th. In our tests it moved some heavy elements' by next to nothing, and Bi's in Bi₂Se₃ by over half.", "We haven't compared a gradient at Th with measurement, so the known error doesn't cover it."], "caution": "Some of these results are doubtful; see the notes after them.", "values": {"sites": {"Th": {"Vzz_1e21_V_per_m2": -41.4, "asymmetry": 0.0, "isotope": "229Th", "quadrupole_coupling_size_MHz": 3114, "highest_NQR_line_MHz": 934}, "Mo": {"Vzz_1e21_V_per_m2": 14.3, "asymmetry": 0.86, "Vzz_axis": "along c", "isotope": "95Mo", "quadrupole_coupling_size_MHz": 7.62, "highest_NQR_line_MHz": 2.06}, "Si": {"Vzz_1e21_V_per_m2": 1.76, "asymmetry": 0.0}, "C": {"Vzz_1e21_V_per_m2": 1.97, "asymmetry": 0.0}}}, "structure": {"cell": {"a": 4.233, "c": 5.36}, "sites": [["Th", "1a", 0, 0, 0], ["Mo", "2e", 0, 0.5, 0.5], ["Si", "2h", 0.5, 0.5, 0.2212], ["C", "1b", 0, 0, 0.5]], "relaxed_in": "r²SCAN", "starting_structure": "a calculated one, made by putting other elements into a structure from the Materials Project or the Crystallography Open Database and relaxing it with the learned potential PET-OMat"}, "ground_state": {"method": "r²SCAN", "program": "dft", "energy_above_hull_meV_per_atom": 0, "magnetic_order": "none"}, "notes_on_the_results": {"notes": ["By Löwdin's projections, Mo's d orbitals hold 5.31 electrons, and dxy + dx²−y² − (dxz + dyz)/2 − dz² is −0.09, with z along the axis of Vzz. These counts move charge from anions to cations, so they compare only between sites with like neighbours, and to about 0.03 electron. A positive imbalance makes Vzz more positive, but uneven p orbitals, which aren't counted, often outweigh it.", "At Th, Si and C, a coarser mesh of k-points may change the gradient by up to a quarter, or by 0.04 × 10²¹ V/m² where it is small.", "Where the asymmetry is near 1, Vzz's sign and axis say little."]}, "run_times": {"this_property": ["r²SCAN single point with electric field gradients (6 atoms, 4,000 k-points): 10 s on 16 vCPUs (Intel Xeon).", "r²SCAN single point with electric field gradients (6 atoms, 1,936 k-points): 24 s on 4 vCPUs (Intel Xeon).", "r²SCAN single point (6 atoms, 864 k-points): 17 s on 4 vCPUs (Intel Xeon).", "Together these used 5.4 vCPU-minutes."]}}